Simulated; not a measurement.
{"formula": "SrAlSb2", "space_group": "C2/c", "property": "refractive index and optical absorption", "method": {"name": "r²SCAN+rVV10 by independent particles, moved to HSE06's gap, without excitons, local fields, phonons or spin–orbit coupling", "program": "dft", "known_error": "In our tests on 54 crystals with direct gaps over 1.2 eV, it missed the refractive index measured below the gap by 3% on average, while Abbe numbers were about a quarter too high, and absorption near the edge was often only half the measured."}, "notes": ["Local fields, which are strong in a molecule or a molecular ion, would lower the index most along its bonds, and can halve the birefringence. If p, d or f levels of Sb form a band edge, spin–orbit coupling mixes them, which can brighten a weak or forbidden transition, though not one that parity forbids, and can shrink the spread between polarisations.", "The remaining notes are on the crystal's structure and ground state.", "Without spin–orbit coupling, a narrow gap in r²SCAN+rVV10 of a compound of Sb, Te, Hg or Tl can be too wide as well as too narrow."], "caution": "Some of these results are doubtful; see the notes after them.", "values": {"refractive_index_at_long_wavelengths": 3.43, "electronic_permittivity": 11.8, "refractive_index_at_589_nm": 4.15, "refractive_index_at_589_nm_by_polarisation": {"at 9° from c": 3.78, "along b": 4.04, "nearly perpendicular to the bc plane": 4.62}, "birefringence_at_long_wavelengths": 0.597, "birefringence_at_589_nm": 0.848, "abbe_number": null, "onset_of_direct_absorption_at_1_per_μm_eV": 1.05, "onset_above_band_gap_eV": 0.16, "onset_of_direct_absorption_at_10_per_μm_eV": 1.82, "direct_absorption_at_589_nm_per_μm": 15, "efficiency_of_an_ideal_solar_cell_0.5_μm_thick_by_direct_absorption_percent": 25.0}, "structure": {"cell": {"a": 11.101, "b": 12.896, "c": 15.369, "beta": 109.96}, "sites": [["Sr", "8f", 0.0262, 0.2067, 0.3825], ["Sr", "8f", 0.2056, 0.4613, 0.1311], ["Al", "8f", 0.0616, 0.1551, 0.6455], ["Al", "8f", 0.1752, 0.4088, 0.8338], ["Sb", "4e", 0, 0.4433, 0.25], ["Sb", "4e", 0, 0.9794, 0.25], ["Sb", "8f", 0.119, 0.2881, 0.9587], ["Sb", "8f", 0.138, 0.0269, 0.5377], ["Sb", "8f", 0.2444, 0.292, 0.7155]], "relaxed_in": "r²SCAN+rVV10", "starting_structure": "a calculated one from the Alexandria database"}, "ground_state": {"method": "r²SCAN+rVV10", "program": "dft", "energy_above_hull_meV_per_atom": 102, "magnetic_order": "none"}, "notes_on_the_results": {"notes": ["Every transition is moved up by 0.28 eV, which makes the least direct gap 1.00 eV, as in HSE06. The band gap in HSE06 is 0.89 eV, and without phonons nothing is absorbed between the two.", "The transition across r²SCAN+rVV10's least direct gap, at Γ, is weak: its Kane energy 2|p|²/m is 0.05 eV, as a mean over polarisations. The first transition at that point whose mean Kane energy is 1 eV or more lies 0.83 eV higher.", "Some polarisation reaches 1 per μm at 1.03 eV, and at 1.21 eV all of them do, a spread of 0.18 eV. The first polarisation lies along b and the last at 17° from c, 90° apart.", "Up to 8 eV, the mean ε₂, smoothed by 0.1 eV, has a peak of 18 at 3.6 eV.", "Light of 589 nm lies above the direct gap, so the index there is the real part of a complex one, which we haven't tested and which can change fast with the wavelength. The mean index rises by 0.2642 from 656 to 486 nm, for an Abbe number of 11.9, which doesn't count, since the crystal absorbs at or near those wavelengths.", "Sunlight (AM1.5G) offers 52.1 mA/cm² above the band gap of 0.89 eV, of which a film 500 nm thick on a mirror, with no reflection at its front, absorbs 45.0 by direct transitions. With only the radiative loss of a perfect absorber with that gap, a film's efficiency would be 25.0%.", "Spin–orbit coupling, which is left out, narrows the least direct gap by 0.07 eV, and may move the onsets by as much.", "The onsets share the error of HSE06's gap. In our tests on 27 semiconductors to which it gave under 1 eV, HSE06 missed the measured gap by 0.2 eV on average."]}, "run_times": {"this_property": ["HSE06 single point with band energies (32 atoms, 9 k-points, bands at 7 k-points): 64 s on 32 vCPUs (Intel Xeon).", "r²SCAN+rVV10 single point with independent-particle optics (32 atoms, 45 k-points, 390 bands, k·p interpolation between the k-points): 71 s on 16 vCPUs (AMD EPYC).", "r²SCAN+rVV10 single point with independent-particle optics (32 atoms, 45 k-points, 1 k-point for the optics, 92 empty bands): 73 s on 16 vCPUs (Intel Xeon).", "Together these used 73 vCPU-minutes."]}}